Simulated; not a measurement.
{"formula": "Mg7In5", "space_group": "C2/m", "property": "plasma frequency and Fermi velocity", "method": {"name": "r²SCAN", "program": "The DFT code and BoltzTraP2 26.3.1", "known_error": "In our tests on 28 metals, its plasma frequencies missed the measured ones by 13% in the median and were mostly too high, most of all in the magnets Fe and FeSn, at 1.7 and 2.6 times the measured."}, "notes": ["The sums over the Fermi surface are at 300 K, without spin–orbit coupling. The plasma frequency is Drude's, unscreened. All electrons are taken to have one mean free path λ, which isn't calculated. Correlations that make electrons heavier are left out."], "caution": "Some of these results are doubtful; see the notes after them.", "structure": {"cell": {"a": 15.827, "b": 3.357, "c": 11.834, "beta": 118.24}, "sites": [["Mg", "2a", 0, 0, 0], ["Mg", "4i", 0.1455, 0, 0.7522], ["Mg", "4i", 0.1664, 0, 0.5038], ["Mg", "4i", 0.4729, 0, 0.7469], ["In", "2d", 0, 0.5, 0.5], ["In", "4i", 0.191, 0, 0.2576], ["In", "4i", 0.3383, 0, 0.0088]], "relaxed_in": "r²SCAN", "starting_structure": "a calculated one from the Alexandria database"}, "values": {"plasma_frequency_eV": 6.22, "rms_fermi_velocity_1e5_m_per_s": 9.4, "resistivity_times_mean_free_path_1e-16_ohm_m2": 13.0, "lowest_plasma_frequency_eV": 5.82, "highest_plasma_frequency_eV": 6.51, "resistivity_times_mean_free_path_along_best_axis_1e-16_ohm_m2": 12.2, "resistivity_times_mean_free_path_along_worst_axis_1e-16_ohm_m2": 14.3}, "ground_state": {"method": "r²SCAN", "program": "dft", "energy_above_hull_meV_per_atom": 46, "magnetic_order": "none"}, "notes_on_the_results": {"notes": ["The plasma frequency is 6.51 eV at 9° from the normal to the ab plane, 6.31 along b and 5.82 at 9° from a, with a root mean square of 6.22. On their own k-mesh, these sums have 0.39 states per eV and atom at the Fermi level.", "The resistivity times λ is 12.2 × 10⁻¹⁶ Ω m² at 20° from [101], 12.7 along b and 14.3 along [10−1], with a harmonic mean of 13.0.", "A check of the slopes at some points suggests that the interpolation makes the plasma frequency about 3% too low."]}, "run_times": {"this_property": ["r²SCAN single point with band energies, 18 runs (12 atoms, 225 k-points): from 11 s (bands at 88 k-points) to 75 s (bands at 2,237 k-points) on 16 vCPUs (AMD EPYC), summing to 12 min.", "BoltzTraP2, band interpolation and Boltzmann transport, 4 runs (12 atoms, 8 bands): from 16 s (88 irreducible k-points) to 29 s (1,667 irreducible k-points) on 4 vCPUs (Intel Xeon), summing to 78 s.", "BoltzTraP2, band interpolation and Boltzmann transport, 2 runs (12 atoms, 8 bands): 1.8 min (4,591 irreducible k-points) and 12 min (13,420 irreducible k-points) on 32 vCPUs (AMD EPYC).", "Together these used 11 vCPU-hours."]}}